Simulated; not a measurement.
{"formula": "Ti4Rh2In5", "space_group": "P2/m", "property": "relaxed structure and formation energy", "method": {"name": "r²SCAN", "program": "dft", "known_error": "On alloys and other crystals with few anions or none in our tests, it missed measured formation enthalpies by 0.05 eV per atom and volumes by 1.5% on average. Its competing phases and elements may have used any of our builds. Put on one zero, their energies agreed within 0.13 meV per atom in nine of ten, but about one magnetic run in fifty ended in another state."}, "notes": ["A learned potential took the relaxation's first steps, and DFT finished it. No distortion of lower symmetry was looked for, except any that an order of spins or orbitals brings, so the crystal may be unstable against one.", "The hull is built from a list of measured and predicted phases of these elements, in the same method. Most of those were relaxed by a learned potential and then loosely by DFT, which in a few left the potential's cell as it was.", "In our tests the cohesive energies of 22 transition metals missed by 0.4 eV per atom on average, and a compound carries its elements' errors in proportion.", "The states at the Fermi level are averaged over about 0.1 eV.", "A label such as Ti1 counts that element's sites, in the structure's order.", "The formation energy is relative to ω-Ti (lower in r²SCAN than its usual form), fcc Rh and tetragonal In.", "Our list of phases has no other structure of this formula, so none was compared."], "caution": "Some of these results are doubtful; see the notes after them.", "values": {"formation_energy_eV_per_atom": -0.447, "energy_above_hull_meV_per_atom": 27, "cohesive_energy_eV_per_atom": 4.23, "band_gap_eV": 0.0, "states_at_fermi_level_per_eV_per_atom": 0.38, "unenhanced_sommerfeld_coefficient_mJ_per_K2_per_mol_of_atoms": 0.89, "density_g_per_cm3": 7.83, "volume_Å3_per_atom": 18.73, "magnetic_order": "antiferromagnetic", "kind_of_order_is_decided_in_this_method": false, "net_moment_μB_per_formula_unit": 0.0, "dimensions_of_bonding": 3, "is_polar": false, "nearest_neighbours_Å": {"Ti–Rh": 2.56, "Rh–In": 2.8, "Ti–In": 2.97}, "neighbours": {"Ti1": "2 Rh at 2.56 Å (73° apart), 8 In at 2.97 to 3.12 Å and 2 Ti at 3.05 Å", "Ti2": "4 Rh (2 at 2.64 and 2 at 2.68 Å), 2 Ti at 3.05 Å and 6 In (2 at 3.05, 2 at 3.10 and 2 at 3.17 Å)", "Rh": "6 Ti (2 at 2.56, 2 at 2.64 and 2 at 2.68 Å), 3 Rh (1 at 2.73 and 2 at 3.05 Å) and 2 In at 2.80 and 2.84 Å", "In1": "4 Ti at 2.97 Å and 6 In (2 at 2.97, 2 at 3.04 and 2 at 3.05 Å)", "In2": "1 Rh at 2.84 Å, 5 In at 3.04 to 3.26 Å and 6 Ti (2 at 3.05, 2 at 3.12 and 2 at 3.17 Å)", "In3": "1 Rh at 2.80 Å, 5 In at 2.97 to 3.26 Å and 6 Ti (2 at 3.00, 2 at 3.05 and 2 at 3.10 Å)"}, "lowest_mixture_of_other_formulas": [{"formula": "Ti3Rh2In3", "space_group": "P-62m", "share_of_atoms": 0.636, "formation_energy_eV_per_atom": -0.554, "structure_is_from": "the Materials Project"}, {"formula": "Ti2In5", "space_group": "P4/mbm", "share_of_atoms": 0.239, "formation_energy_eV_per_atom": -0.251, "structure_is_from": "the Materials Project"}, {"formula": "Ti5Rh2In4", "space_group": "Pbam", "share_of_atoms": 0.125, "formation_energy_eV_per_atom": -0.49, "structure_is_by_analogy": true}], "energy_above_that_mixture_meV_per_atom": 27}, "structure": {"cell": {"a": 7.436, "b": 3.046, "c": 9.123, "beta": 94.33}, "sites": [["Ti", "2m", 0.3041, 0, 0.1486], ["Ti", "2m", 0.2934, 0, 0.5687], ["Rh", "2n", 0.4157, 0.5, 0.3621], ["In", "1b", 0, 0.5, 0], ["In", "2n", 0.033, 0.5, 0.334], ["In", "2n", 0.3506, 0.5, 0.8643]], "relaxed_in": "r²SCAN", "before_relaxation": {"source": "a calculated one, made by putting other elements into a structure from the Materials Project or the Crystallography Open Database and relaxing it with the learned potential PET-OMat", "space_group": "P2/m", "cell": {"a": 7.5, "b": 3.076, "c": 9.188, "beta": 94.75}, "sites": [["Ti", "2m", 0.2971, 0, 0.1528], ["Ti", "2m", 0.2984, 0, 0.571], ["Rh", "2n", 0.4139, 0.5, 0.3624], ["In", "1b", 0, 0.5, 0], ["In", "2n", 0.0304, 0.5, 0.3363], ["In", "2n", 0.3542, 0.5, 0.8666]]}}, "notes_on_the_results": {"notes": ["The magnetic order is undecided, since the lowest states are too close to rank with confidence. Only some starts reach its moments, and DFT often gives such a metal moments that the real one lacks, so this one's may not be real."]}, "run_times": {"relaxation_and_ground_state": ["The learned potential PET-MAD, first guess at the structure, which DFT may not use (11 atoms): 14 s on 4 vCPUs (AMD EPYC).", "r²SCAN single point, 7 runs (11 atoms): from 14 s (160 k-points, light settings) to 23 s (48 k-points, spin-polarised) on 4 vCPUs (AMD EPYC), summing to 2.1 min.", "r²SCAN single point, 21 runs: from 9 s (11 atoms, 160 k-points, spin-polarised, light settings) to 2.2 min (44 atoms, 40 k-points, spin-polarised, light settings) on 16 vCPUs (AMD EPYC), summing to 15 min.", "r²SCAN relaxation, 2 runs: 16 s (11 atoms, 180 k-points, 5 steps) and 67 s (22 atoms, 100 k-points, spin-polarised, 6 steps) on 16 vCPUs (AMD EPYC).", "r²SCAN single point with band energies (22 atoms, 220 k-points, bands at 186 k-points, spin-polarised): 96 s on 16 vCPUs (AMD EPYC).", "Together these used 5.1 vCPU-hours."]}}